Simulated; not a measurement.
{"formula": "Am3Si6N11", "space_group": "P4bm", "property": "magnetic ground state among collinear orders", "method": {"name": "r²SCAN", "program": "dft", "known_error": "On compounds of Ce, Yb and the actinides in our tests, it told rightly whether a magnet has a net moment or is an antiferromagnet in 29 of 41, and gave moments to 30 of 43 that have no magnetic order."}, "notes": ["The moments are spins alone, and a site's is that within a sphere whose radius is about 0.4 of its atom's shortest bond.", "A label such as Am1 counts that element's sites, in the structure's order.", "The values with spin–orbit coupling rest on a further run, with no atom moved and the spins started along c. All the others leave it out.", "Nearly all the compounds of Am from which the hull is built are copies of like elements' compounds, so a missing competing phase is likelier than usual.", "A partly filled 5f shell has several states in r²SCAN, and a calculation can end in one that is up to 0.1 eV per atom above the lowest, with another gap and another ranking of the magnetic orders. In our tests against measurement, r²SCAN bound trivalent americium too weakly, by about 0.8 eV for each Am atom, and tetravalent by 0.4. So it can make americium divalent where it really isn't.", "The moments on americium are the spins alone, without the orbital moment. In trivalent americium, the usual kind, the orbital moment cancels the spin, so americium may really have no moment.", "r²SCAN puts the filled 5f levels of americium too high and the empty ones too low, so the real gap may be much wider than r²SCAN's.", "The ground state's two gaps alone don't show whether spin–orbit coupling has inverted the bands.", "With spin–orbit coupling a gap in r²SCAN is usually too narrow, unless the bands are inverted, so it needn't be nearer the real one than the gap without."], "caution": "Some of these results are doubtful; see the notes after them.", "structure": {"cell": {"a": 10.038, "c": 4.864}, "sites": [["Am", "2a", 0, 0, 0], ["Am", "4c", 0.1797, 0.6797, 0.0063], ["Si", "4c", 0.3819, 0.8819, 0.06], ["Si", "8d", 0.0787, 0.2091, 0.547], ["N", "2b", 0.5, 0, 0.0864], ["N", "4c", 0.3462, 0.8462, 0.7127], ["N", "8d", 0.0744, 0.2292, 0.1958], ["N", "8d", 0.0796, 0.8213, 0.6638]], "relaxed_in": "r²SCAN", "starting_structure": "a guess, made by putting other elements into another crystal's structure, with its cell estimated from like compounds, by learned potentials and a fit to DFT's volumes"}, "values": {"magnetic_order": "ferromagnetic", "kind_of_order_is_decided_in_this_method": true, "net_moment_μB_per_formula_unit": 18.0, "magnetisation_T": 0.86, "site_moments_μB": {"Am1": 5.64, "Am2": 5.54, "N1": -0.03, "N3": -0.04, "N4": -0.05}, "with_spin_orbit": {"sizes_of_spin_moments_μB": {"Am": 5.38}, "net_spin_moment_μB_per_formula_unit": 17.53}, "without_it_on_the_same_k_points": {"sizes_of_spin_moments_μB": {"Am": 5.58}, "net_spin_moment_μB_per_formula_unit": 18.0}, "list_of_orders": [{"order": "parallel spins", "energy_meV_per_magnetic_atom": 0}, {"order": "spins opposed in none of the Am1–Am2 pairs at 3.69 Å, all of the Am1–Am1 pairs at 4.86 Å, none of the Am2–Am2 pairs at 5.10 Å and none at 5.21 Å", "energy_meV_per_magnetic_atom": 5.7}, {"order": "spins opposed in 1/4 of the Am1–Am2 pairs at 3.69 Å, all of the Am1–Am1 pairs at 4.86 Å, all of the Am2–Am2 pairs at 5.10 Å and half at 5.21 Å", "energy_meV_per_magnetic_atom": 7.7}]}, "ground_state": {"method": "r²SCAN", "program": "dft", "energy_above_hull_meV_per_atom": 0}, "notes_on_the_results": {"notes": ["By their coarse meshes of k-points, the list's energies can be several meV off.", "The pairs that N bridges at over 140° are Am–N–Am at 5.10 Å (163°) and 5.21 Å (140°).", "This is the lowest state found from 11 collinear starts. The list's distances and energies, per Am, are from rougher runs with fewer k-points, on the structure relaxed from parallel spins. With the full k-points, and relaxed only where that promised a gain, the best other state lies 5.7 meV per Am higher. The list leaves out further states, from +10.5 up."]}}